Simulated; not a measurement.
{"formula": "K2Cu2PaS4", "space_group": "C2/m", "property": "Bader charges", "method": {"name": "r²SCAN, with Bader's analysis of the density", "program": "our DFT code", "known_error": "In our tests on over 100 crystals, our DFT code's and VASP's mean charges of an element differed by 0.01 e in the median, and by about 0.3 e at most, in perchlorates, where our DFT code's match a calculation with all the electrons."}, "notes": ["Sites are numbered by element in the order of the structure's list, and are given only where an element's atoms differ by 0.05 e or more.", "A Bader charge is not an oxidation state: in a salt it's usually smaller, and in an alloy it also counts how the atoms share the space.", "Our own script averages the atoms' charges, and gives any maximum of the density on a bond between two like atoms of a non-metal or metalloid to those atoms.", "The values leave out spin–orbit coupling.", "The remaining notes are on the crystal's structure and ground state.", "Few compounds of Pa have been made, so a missing competing phase is likelier than usual.", "A partly filled 5f shell has several states in r²SCAN, and a calculation can end in one that is up to 0.1 eV per atom above the lowest, with another gap and another ranking of the magnetic orders.", "r²SCAN puts the filled 5f levels of protactinium too high and the empty ones too low, so the real gap may be much wider than r²SCAN's.", "The ground state's two gaps alone don't show whether spin–orbit coupling has inverted the bands.", "r²SCAN can choose the wrong magnetic order, or give one to a crystal that really has none."], "caution": "The crystal's structure or ground state is in some doubt; see the notes after the results.", "structure": {"cell": {"a": 14.376, "b": 3.881, "c": 7.659, "beta": 110.23}, "sites": [["K", "4i", 0.1343, 0, 0.5617], ["Cu", "4i", 0.3189, 0, 0.0152], ["Pa", "2a", 0, 0, 0], ["S", "4i", 0.2006, 0, 0.1726], ["S", "4i", 0.477, 0, 0.2368]], "relaxed_in": "r²SCAN", "starting_structure": "a calculated one from the Alexandria database"}, "values": {"mean_charges_e": {"K": 0.81, "Cu": 0.45, "Pa": 2.11, "S": -1.16}, "charges_of_unlike_sites_e": {"S1": -1.11, "S2": -1.22}, "mean_basin_volumes_Å3": {"K": 20.9, "Cu": 13.0, "Pa": 19.7, "S": 28.3}}, "ground_state": {"method": "r²SCAN", "program": "our DFT code", "energy_above_hull_meV_per_atom": 29, "magnetic_order": "antiferromagnetic"}, "notes_on_the_results": {"notes": ["The remaining notes are on the crystal's structure and ground state.", "The ground state's moments on protactinium are the spins alone, without the orbital moments that spin–orbit coupling brings. The real moments on protactinium, and their order, may be quite different, or they may vanish."]}, "run_times": {"this_property": ["Our DFT code, r²SCAN single point with Bader charges (18 atoms, 300 k-points, spin-polarised): 41 s on 16 vCPUs (AMD EPYC)."]}}